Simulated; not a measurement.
{"formula": "La3RuAg", "space_group": "Pnma", "property": "Mössbauer parameters", "of": {"nucleus": "99Ru"}, "method": {"name": "r²SCAN", "program": "dft", "known_error": "In our tests its isomer shifts missed 11 measured ones by 0.06 mm/s on average, of a range of 1.9."}, "notes": ["The parameters are for atoms at rest. Velocities are for the γ ray of 89.4 keV. The coupling is eQVzz, for the excited level's tabulated quadrupole moment Q of +231 mb (Stone, IAEA, INDC(NDS)-0833, 2021).", "The isomer shift is against Ru metal, from the density at the nucleus by a straight line that is fitted to the measured shifts of 11 sites. Four of those are complex ions, which we calculated in salts of our own choice. We haven't compared this nucleus's calculated couplings with measured ones.", "Where the asymmetry is near 1, the signs and Vzz's axis say little."], "values": {"sites": {"Ru": {"isomer_shift_mm_per_s": 0.33, "quadrupole_coupling_mm_per_s": -0.64, "Vzz_1e21_V_per_m2": -8.29, "asymmetry": 0.96, "Vzz_axis": "at 88° to its shortest bond (to La)"}}}, "structure": {"cell": {"a": 8.893, "b": 4.469, "c": 14.938}, "sites": [["La", "4c", 0.0023, 0.25, 0.1108], ["La", "4c", 0.1502, 0.25, 0.5241], ["La", "4c", 0.3229, 0.25, 0.7987], ["Ru", "4c", 0.2006, 0.25, 0.9478], ["Ag", "4c", 0.3886, 0.25, 0.1777]], "relaxed_in": "r²SCAN", "starting_structure": "a calculated one from the Alexandria database"}, "ground_state": {"method": "r²SCAN", "program": "dft", "energy_above_hull_meV_per_atom": 0, "magnetic_order": "none"}, "notes_on_the_results": {"notes": ["By Löwdin's projections, Ru's d orbitals hold 7.52 electrons, and dxy + dx²−y² − (dxz + dyz)/2 − dz² is −0.05, with z along the axis of Vzz. These counts move charge from anions to cations, so they compare only between sites with like neighbours, and to about 0.03 electron. A positive imbalance makes Vzz more positive, but uneven p orbitals, which aren't counted, often outweigh it."]}, "run_times": {"this_property": ["r²SCAN single point with electric field gradients, 2 runs (20 atoms): 15 s (162 k-points) and 79 s (300 k-points) on 16 vCPUs.", "r²SCAN single point (20 atoms, 162 k-points): 28 s on 16 vCPUs (AMD EPYC).", "Together these used 33 vCPU-minutes."]}}